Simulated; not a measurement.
{"formula": "Au10In3", "space_group": "P6_3/m", "property": "plasma frequency and Fermi velocity", "method": {"name": "r²SCAN", "program": "The DFT code and BoltzTraP2 26.3.1", "known_error": "In our tests on 28 metals, its plasma frequencies missed the measured ones by 13% in the median and were mostly too high, most of all in the magnets Fe and FeSn, at 1.7 and 2.6 times the measured."}, "notes": ["The sums over the Fermi surface are at 300 K, without spin–orbit coupling. The plasma frequency is Drude's, unscreened. All electrons are taken to have one mean free path λ, which isn't calculated. Correlations that make electrons heavier are left out."], "caution": "Some of these results are doubtful; see the notes after them.", "values": {"plasma_frequency_eV": 6.97, "rms_fermi_velocity_1e5_m_per_s": 10.9, "resistivity_times_mean_free_path_1e-16_ohm_m2": 11.7, "lowest_plasma_frequency_eV": 6.01, "highest_plasma_frequency_eV": 8.56, "resistivity_times_mean_free_path_along_best_axis_1e-16_ohm_m2": 8.29, "resistivity_times_mean_free_path_along_worst_axis_1e-16_ohm_m2": 14.8}, "structure": {"cell": {"a": 10.635, "c": 4.849}, "sites": [["Au", "2c", "1/3", "2/3", 0.25], ["Au", "6h", 0.0239, 0.4347, 0.25], ["Au", "6h", 0.1781, 0.0506, 0.25], ["Au", "6h", 0.4856, 0.2783, 0.25], ["In", "6h", 0.1038, 0.7411, 0.25]], "relaxed_in": "r²SCAN", "starting_structure": "a measured one from the Crystallography Open Database"}, "ground_state": {"method": "r²SCAN", "program": "dft", "energy_above_hull_meV_per_atom": 0, "magnetic_order": "none"}, "notes_on_the_results": {"notes": ["The plasma frequency is 6.01 eV in the ab plane and 8.56 along c, with a root mean square of 6.97.", "The resistivity times λ is 14.8 × 10⁻¹⁶ Ω m² in the ab plane and 8.29 along c, with a harmonic mean of 11.7.", "A check of the slopes at some points suggests that the interpolation makes the plasma frequency about 3% too low."]}, "run_times": {"this_property": ["r²SCAN single point with band energies, 85 runs (26 atoms, 128 k-points): from 20 s (bands at 30 k-points) to 2.9 min (bands at 378 k-points) on 16 vCPUs, summing to 1.9 h.", "BoltzTraP2, band interpolation and Boltzmann transport, 6 runs (26 atoms): from 8 s (14 bands, 30 irreducible k-points) to 68 s (14 bands, 2,700 irreducible k-points) on 4 vCPUs (AMD EPYC), summing to 2.2 min.", "BoltzTraP2, band interpolation and Boltzmann transport, 2 runs (26 atoms, 14 bands): 3.6 min (7,676 irreducible k-points) and 20 min (15,876 irreducible k-points) on 32 vCPUs (AMD EPYC).", "Together these used 44 vCPU-hours."]}}